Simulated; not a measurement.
{"step": "Al(N(CH3)2)(Me-amd)* → Al(N(CH3)2)* + Me-amd*", "abbreviations": {"Me-amd": "N,N'-dimethylacetamidinate, C4H9N2"}, "face": "RhAl(110)", "about": "Part of a network of reactions for the thermal atomic layer deposition of RhAl on itself. The slab was cut from the crystal at rev-vdW-DF2's lattice (a = 2.990 Å), and is 6.4 Å thick, with its lowest 50% of atoms held and Al and Rh outermost. In rev-vdW-DF2 it had the lowest surface energy of 8 endings of 5 low-index faces that aren't polar, each in its smallest cell, at chemical potentials midway between those of the film's equilibria with its two neighbouring solids. In rev-vdW-DF2's tests of this slab with Cl, CO and an adatom, a finer k-mesh than the energies' moved an energy of adsorption by up to 0.04 eV (2.3%), a wider cell (where the site was the same) by 0.009 eV (0.5%), and more held layers by 0.06 eV (3.7%), where the percentages are of those energies' mean size.", "method": "Plane-wave PAW DFT in our DFT code. rev-vdW-DF2 made the structures and vibrations, from starts that learned potentials proposed, and r²SCAN+rVV10, optB88-vdW and RPBE are single points on those structures. optB88-vdW is close kin to rev-vdW-DF2, so their agreement shows little, and RPBE has no dispersion, so it binds large fragments too weakly. A star marks what is adsorbed. Each fragment is alone in its cell on a clean face, where a film that grows is crowded and rough. Energies are electronic, with no zero-point energy unless they say so. The slab is Al56Rh56, with its lowest 56 atoms held, in a cell of 1.77 nm² by 25 Å, with a dipole correction. Its k-mesh is 2×2 shifted for structures and 2×2 shifted for energies, which are extrapolated from a Gaussian smearing of 0.2 eV. Each energy had a search for lower electronic states. rev-vdW-DF2's also tested for a magnet, and the other methods have spin only where it found one. Wavenumbers are with the slab held still, so by the reduced mass the stretch of a bond to one of its atoms is too low, by up to about half where that atom is much the lighter. Reactants and products are each at their lowest found, and apart, from runs that aren't among those timed here. Atoms count as bonded within 1.22 times the sum of their covalent radii plus 0.1 Å, and hollows of different stacking aren't told apart.", "search": "The learned potential PET-MAD began 32 scans, and refined the lowest, which it also tried at 24 other places. Another learned potential climbed from 32 copies of the lowest tops. DFT tried 4 of the lowest paths, and a lower one may exist. Moves between sites and conformers are taken to be faster than the step. One calculator jumped between all these structures, which is the likely cause of any warning on its trajectory's energy.", "known_errors": ["Against 15 barriers of small molecules on Ru, Rh, Ir and NiAl, derived from measurements (three are those of functionals that match molecular beams, one of them RPBE), the mean absolute error was 0.41 eV (46% of the mean size) in rev-vdW-DF2, 0.50 (55%) in r²SCAN+rVV10, 0.35 (39%) in optB88-vdW and 0.16 (18%) in RPBE. On average rev-vdW-DF2 put the 7 from the gas 0.56 eV (77%) too low, the 5 splittings on the surface 0.29 eV (31%) too low and the 3 recombinations 0.28 eV (22%) too high. In rev-vdW-DF2, 29 differences between them of over 0.2 eV (0.87 on average) were 58% off, and 86% had the right sign. So rev-vdW-DF2 missed our pass mark (0.2 eV and 25%, with differences under 50% off and 85% right in sign). RPBE met it. Trends between faces are barely tested. No measured case had a halogen, a precursor or a large ligand, or was on Mo or a silicide.", "In all 26 whole reactions that were checked against tabulated enthalpies (of metal halides, carbonyls and RuO₄), all four methods put the way from the gaseous precursor to the film too far uphill, by a mean 1.6 to 1.9 eV a molecule (47% to 57% of the mean size). Their spread doesn't show this error, and how it's shared among the steps is unknown.", "A random 162 steps were searched again on PET-MAD alone, about three times as hard and from another seed. In rev-vdW-DF2 its top was over 0.1 eV lower (about 14% of a typical barrier) in 24, and that much higher in 11. Only 10 of the lower ones were converged saddles that lead to the products, and those were at most 0.5 eV lower.", "As a test of the program alone, VASP made r²SCAN+rVV10 single points on the same structures for 1099 steps of smaller fragments without spin. Its barriers differed from our DFT code's by a mean 0.004 eV (0.6% of their mean size), and by at most 0.03."], "outcome": "The top is a saddle that was converged on DFT's forces, with a negative curvature along its mode. DFT relaxations from its two sides gave the structures before and after it. Those could stop at 0.05 eV/Å, so either may be a shelf and no true minimum.", "top_above_the_reactants_eV": {"r²SCAN+rVV10": 1.15, "optB88-vdW": 1.19, "RPBE": 1.28}, "reaction_energy_eV": {"rev-vdW-DF2": 0.57, "r²SCAN+rVV10": 0.54, "optB88-vdW": 0.68, "RPBE": 0.52, "range": "0.16 eV, 28% of their mean size (0.14 eV without RPBE)", "signs": "agree"}, "rates": {"about": "By transition-state theory, at kT/h over the highest in free energy of the top and the two sides, with no tunnelling, diffusion or count of equivalent paths. Where two fragments meet, a constant is per site, and is to be multiplied by both coverages. The adsorbate's atoms vibrate harmonically on a rigid slab, with imaginary modes and those under 50 cm⁻¹ raised to that, which understates the entropy of what is loosely bound.", "°C": [200, 300, 400], "forward": {"rev-vdW-DF2_zero_point_change_to_the_top_eV": -0.02, "rev-vdW-DF2_prefactor_over_the_top_at_300_°C_per_s": "1.7e+12", "log10_rate_constant_per_s": {"rev-vdW-DF2": [0.5, 2.6, 4.0], "r²SCAN+rVV10": [0.1, 2.2, 3.7], "optB88-vdW": [-0.3, 1.9, 3.5], "RPBE": [-1.2, 1.2, 2.8], "range": [1.7, 1.4, 1.2], "range_without_RPBE": [0.8, 0.7, 0.5]}}, "backward": {"rev-vdW-DF2_zero_point_change_to_the_top_eV": 0.0, "rev-vdW-DF2_prefactor_over_the_top_at_300_°C_per_s": "1.4e+12", "log10_rate_constant_per_s": {"rev-vdW-DF2": [6.4, 7.4, 8.1], "r²SCAN+rVV10": [5.6, 6.8, 7.6], "optB88-vdW": [6.7, 7.7, 8.3], "RPBE": [4.1, 5.5, 6.5], "range": [2.6, 2.2, 1.8], "range_without_RPBE": [1.1, 0.9, 0.7]}}}, "in_rev-vdW-DF2": {"apart": {"Al(N(CH3)2)(Me-amd)*": "Al to 2 Al and 2 Rh; N to 1 Al", "Al(N(CH3)2)*": "Al to 2 Al and 2 Rh", "Me-amd*": "N to 1 Al; N to 1 Rh"}, "along_the_path": {"before": {"eV_against_the_top_on_the_structures_mesh": -0.4, "parting_Al1–N15_Å": 1.99, "bonded": "Al to 2 Al and 2 Rh; N to 1 Al; N to 1 Rh"}, "top": {"eV_against_the_top_on_the_structures_mesh": 0.0, "parting_Al1–N15_Å": 2.6, "bonded": "Al to 1 Al and 2 Rh; N to 1 Al; N to 1 Rh"}, "after": {"eV_against_the_top_on_the_structures_mesh": -0.51, "parting_Al1–N15_Å": 3.94, "bonded": "Al to 2 Al and 2 Rh; N to 1 Al; N to 1 Rh"}}, "at_the_top": {"bonds_to_the_slab_Å": {"Al1–Rh(s)": [2.3, 3.11], "Al1–Al(s)": [2.89], "N15–Al(s)": [2.0], "N21–Rh(s)": [2.18]}, "own_bonds_Å": {"Al1–N6": 1.78, "C2–N6": 1.45, "N6–C7": 1.46, "C11–N15": 1.47, "N15–C16": 1.37, "C16–C17": 1.51, "C16–N21": 1.32, "N21–C22": 1.46}, "bader_charge_e": 0.31, "bader_charges_e": {"Al1": 1.79, "C2": 0.36, "N6": -1.43, "C7": 0.34, "C11": 0.3, "N15": -1.36, "C16": 0.97, "C17": 0.01, "N21": -1.1, "C22": 0.33}, "work_function_eV": {"clean": 5.02, "with_it": 4.04}, "d_band_centre_of_the_bonded_atoms_when_clean_eV": -1.62, "largest_move_of_a_slab_atom_Å": 0.24, "wavenumbers_cm-1": "151i 37 41 51 68 74 97 104 121 139 178 180 191 205 218 232 248 259 268 282 315 363 389 464 519 568 597 660 792 944 969 1003 1015 1055 1076 1078 1088 1096 1113 1122 1138 1159 1260 1307 1353 1374 1395 1399 1404 1416 1418 1420 1422 1431 1439 1444 1447 1467 1474 1523 2854 2862 2882 2892 2896 2909 2945 2950 2954 2962 2985 2991 2996 3010 3086"}}, "notes": ["Whatever has over nine atoms other than H is in a wider cell than the rest. Each energy is taken against its own cell's clean slab."], "run_times": ["a search for a fragment's poses with the learned potential PET-MAD (137 atoms): 1,154 s on 16 vCPUs (AMD EPYC).", "a search for a step's saddles with the learned potential PET-MAD (137 atoms): 2,899 s on 16 vCPUs (AMD EPYC).", "rev-vdW-DF2 search for a saddle and its ends in our DFT code, with the learned potential PET-MAD choosing the steps, 2 runs (137 atoms): 1,701 to 2,314 s each on 16 vCPUs (AMD EPYC).", "rev-vdW-DF2 relaxation of a slab in our DFT code (112 atoms): 67 s on 16 vCPUs (AMD EPYC).", "rev-vdW-DF2 single point on a slab in our DFT code, with a search for lower electronic states, 3 runs (112 to 137 atoms): 44 to 496 s each on 16 vCPUs (AMD EPYC).", "r²SCAN+rVV10 single point on a slab in our DFT code, with a search for lower electronic states, 2 runs (112 to 137 atoms): 199 to 207 s each on 16 vCPUs (AMD EPYC).", "optB88-vdW single point on a slab in our DFT code, with a search for lower electronic states, 2 runs (112 to 137 atoms): 46 to 58 s each on 16 vCPUs (AMD EPYC).", "RPBE single point on a slab in our DFT code, with a search for lower electronic states, 2 runs (112 to 137 atoms): 42 to 45 s each on 16 vCPUs (AMD EPYC).", "searches for saddles and their ends with a learned potential, and not DFT (137 atoms): 38 s on one shared H100.", "rev-vdW-DF2 force constants of an adsorbate by finite differences in our DFT code, 5 runs (137 atoms): 880 to 2,542 s each on 16 vCPUs (AMD EPYC, Intel Xeon)."]}